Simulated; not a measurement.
{"formula": "CuAsF6", "space_group": "Fm-3m", "property": "optical response and colour of a metal", "method": {"name": "r²SCAN", "program": "dft", "known_error": "In our tests on 21 metals, its reflectance near 633 nm missed the measured one by 4 percentage points in the median, but by 19 to 28 in copper, TiN and AuAl₂, and in an earlier test by 38 in VN."}, "notes": ["The spectrum is that of independent particles, without local fields or spin–orbit coupling. The free electrons' damping isn't calculated, but taken as 0.1 eV. The transitions between bands are smeared by 0.1 eV, and their lifetimes, which would smooth peaks and dips, are left out.", "A reflectance is a flat surface's at normal incidence, and the colour is that of its mirror reflection in daylight. They and ε are means over polarisations. The film is free-standing and has that mean ε, and the sunlight is AM1.5G. The sphere is far smaller than the wavelength, and a value for a range is a mean over photon energy.", "Correlation, which makes the electrons of a narrow d band heavier, is left out, so the real plasma energies are probably lower.", "The remaining notes are on the crystal's structure and ground state.", "r²SCAN puts Cu's and Ag's filled d levels too high, so such a compound's gap is typically 1 to 2 eV too narrow, and can close."], "caution": "Some of these results are doubtful; see the notes after them.", "values": {"unscreened_plasma_energy_of_free_electrons_eV": null, "lowest_plasmon_eV": null, "interband_onset_eV": null, "reflectance_percent": {"450 nm": 18, "550 nm": 29, "633 nm": 27, "650 nm": 27}, "permittivity_at_633_nm": {"ε1": 0.47, "ε2": 4.4}, "interband_ε2": {"0.5 eV": 3.8, "0.75 eV": 3.2, "1 eV": 3.1, "1.25 eV": 3.3, "1.5 eV": 4.1, "2 eV": 4.2, "3 eV": 0.11, "5 eV": 0.32}, "colour_CIELAB": {"L*": 63, "a*": -20, "b*": 7, "C*": 21}, "sunlight_absorbed_by_an_opaque_piece_percent": 77, "daylight_through_a_10_nm_film_percent": 72, "absorption_of_a_small_sphere_in_water_um2_per_um3": {"400 to 700 nm": 24, "700 to 1350 nm": 8.6}, "mean_interband_ε2_from_800_to_2500_nm": 3.4}, "structure": {"cell": {"a": 7.781}, "sites": [["Cu", "4a", 0, 0, 0], ["As", "4b", 0.5, 0.5, 0.5], ["F", "24e", 0.2717, 0, 0]], "relaxed_in": "r²SCAN", "starting_structure": "a calculated one from the Alexandria database"}, "ground_state": {"method": "r²SCAN", "program": "dft", "energy_above_hull_meV_per_atom": 104, "magnetic_order": "none"}, "notes_on_the_results": {"notes": ["In this method it is a semimetal, whose few free carriers depend on how the Fermi level is smeared. Their plasma energy comes out about 0.6 eV, which is too rough to count as a value, and the plasmon gets none either.", "Up to 8 eV, the mean ε₂ of the transitions between bands has local peaks of 5.5 at 1.7 eV, 0.73 at 5.4 eV and 1.1 at 7.3 eV. It is already over 1 at 0.3 eV, the lowest energy that is looked at, so no onset is given. But it falls under 1 higher up. Counting only energies below 5 eV, it stays there longest from 2.51 eV, and that stretch ends at 7.16 eV.", "Between 0.5 and 5 eV, a small sphere of it in water absorbs with its most prominent peak at 2.44 eV, where its cross-section for each volume is 68 μm² per μm³ and ε is −1.6 + 1.9i. The sphere's plasmon needs ε₁ near −3.5 and a small ε₂."]}, "run_times": {"this_property": ["r²SCAN single point with independent-particle optics (8 atoms, 8×8×8 k-mesh, 37 empty bands): 1.9 min on 4 vCPUs (AMD EPYC)."]}}